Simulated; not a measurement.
{"formula": "Cr2CoNi9", "space_group": "P4/mmm", "property": "orbital make-up of the electronic states", "method": {"name": "r²SCAN, with Löwdin's projections of the states", "program": "our DFT code", "known_error": "In our tests on 61 crystals, our DFT code and VASP agreed within 0.05 eV on a centre and 1 point on a share nine times in ten, but another choice of orbitals often changes a share by 10 to 60% of itself, and typically moves a centre by 0.1 eV, or by 0.3 for an early metal's d and 0.7 for a metal's p."}, "notes": ["Our DFT code projects the states on free atoms' orbitals, made orthogonal by Löwdin's method, and our own script averages over energy, so counts and shares are approximate.", "A shell's centre is the mean energy of the middle 80% of its filled states, over all its element's atoms, and its marks are the means around their 10% and 90% points. Its count includes its share of the bonds, so a formally empty shell has one too.", "Energies are from the Fermi level, and states are counted down to −12 eV, or −17 for Cr 3d. A shell may have gaps between its marks, so its centre is a mean and needn't be a level. Weight in a distant band can pull a mark far out, and the centre too.", "Densities of states are of both spins, and are converged to about 5%, except beside narrow peaks and in dips. Those at the Fermi level are averaged over about 0.1 eV, so beside a steep edge they take in its tail.", "The rest of the states lies in shells that aren't named, such as most elements' outer s, or in no orbital, as between the atoms. Most metals' empty p shells aren't projected on, so their neighbours' counts and shares take in part of that weight.", "The remaining notes are on the crystal's structure and ground state.", "r²SCAN puts the magnetic metals Cr, Fe and Co too low in energy beside many of their compounds, so one that has been made can seem unstable, most of all where that element is among its competing phases.", "r²SCAN can give a metal moments that are too large, or that the real one lacks, and can choose the wrong order."], "values": {"filled_shells": {"Cr 3d": {"electrons_per_atom": 5.2, "centre_eV": -2.0, "lower_mark_eV": -4.5, "upper_mark_eV": -0.3}, "Co 3d": {"electrons_per_atom": 7.6, "centre_eV": -3.4, "lower_mark_eV": -5.3, "upper_mark_eV": -1.1}, "Ni 3d": {"electrons_per_atom": 8.8, "centre_eV": -2.31, "lower_mark_eV": -4.2, "upper_mark_eV": -0.8}}, "states_at_the_fermi_level_per_eV_per_atom": 1.22, "mean_states_per_eV_per_atom_in_ranges_from_the_fermi_level": {"−1.5 to 0 eV": 1.63, "−0.3 to 0 eV": 1.08, "0 to 0.3 eV": 1.18, "0 to 1.5 eV": 0.64}, "shares_at_the_fermi_level_percent": {"Ni 3d": 61, "Cr 3d": 21, "Co 3d": 12, "the rest": 6}, "states_at_the_fermi_level_per_eV_per_atom_of_its_element": {"Cr 3d": 1.53, "Co 3d": 1.79, "Ni 3d": 1.0}}, "structure": {"cell": {"a": 3.524, "c": 10.582}, "sites": [["Cr", "2g", 0, 0, 0.3338], ["Co", "1a", 0, 0, 0], ["Ni", "1c", 0.5, 0.5, 0], ["Ni", "2e", 0, 0.5, 0.5], ["Ni", "2h", 0.5, 0.5, 0.3308], ["Ni", "4i", 0, 0.5, 0.1617]], "relaxed_in": "r²SCAN", "starting_structure": "a calculated one from the Alexandria database"}, "ground_state": {"method": "r²SCAN", "program": "our DFT code", "energy_above_hull_meV_per_atom": 32, "magnetic_order": "ferromagnetic"}, "repeats": [{"of": "the analysis of the shells", "report": ["Our own script projected VASP's r²SCAN states of our DFT code's structure on free atoms' orbitals, made orthogonal by Löwdin's method, so counts and shares are approximate.", "Filled states per atom, of the shells that this analysis covers, with their centre, and in brackets their mean energies around the 10% and the 90% mark: Cr 3d, 5.2 electrons at −1.98 eV (−4.52 to −0.26); Co 3d, 7.6 electrons at −3.29 eV (−5.18 to −1.00); Ni 3d, 8.8 electrons at −2.33 eV (−4.18 to −0.85).", "Energies are from the Fermi level, and states are counted down to −12 eV, or −17 for Cr 3d. A shell may have gaps between its marks, and a little weight in a distant band can pull either one far out."]}, {"of": "the analysis of the Fermi level", "report": ["Our own script projected VASP's r²SCAN states of our DFT code's structure on free atoms' orbitals, made orthogonal by Löwdin's method, so counts and shares are approximate.", "States at the Fermi level, per eV and per atom of each element: Cr 3d 1.464, Co 3d 1.720 and Ni 3d 0.851. So the states there are 22% Cr 3d, 13% Co 3d, 58% Ni 3d and 7% in other orbitals.", "All the states, of both spins, per eV and atom: 1.098 at the Fermi level. Below it they average 1.068 over 0.3 eV and 1.605 over 1.5 eV, and above it 1.098 and 0.644.", "Within 1.5 eV of the Fermi level, and averaged over about 0.1 eV, that density is highest (2.55) at the lower end of that range. It is lowest (0.21) at +1.25 eV."]}], "notes_on_the_results": {"notes": ["Within 1.5 eV of the Fermi level the density of states, per eV and atom and averaged over about 0.1 eV, is highest (2.40) at the lower end of that range. Within 1.5 eV of the Fermi level it is lowest (0.22) at +1.15 eV."]}, "run_times": {"this_property": ["Our DFT code, r²SCAN single point with density of states (12 atoms, 400 k-points, 2,527-point k-mesh for the density of states, spin-polarised): 80 s on 16 vCPUs (AMD EPYC)."]}}